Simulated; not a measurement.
{"formula": "Y3MoO7", "space_group": "C222_1", "property": "orbital make-up of the electronic states", "method": {"name": "r²SCAN+U (U = 2.7 eV on Mo), with Löwdin's projections of the states", "program": "our DFT code", "known_error": "In our tests on eleven compounds of Cr to Ni, VASP's U, which acts on other orbitals than our DFT code's, gave the d states 1 to 9 points more of the valence edge, in one made the lowest empty state another band's, and moved the d states' centre up by up to 0.4 eV and the anion's p down by up to 0.6 in the five where those were compared, while another choice of orbitals often changes a share by 10 to 60% of itself."}, "notes": ["Our DFT code projects the states on free atoms' orbitals, made orthogonal by Löwdin's method, and our own script averages over energy, so counts and shares are approximate.", "A shell's centre is the mean energy of the middle 80% of its filled states, over all its element's atoms, and its marks are the means around their 10% and 90% points. Its count includes its share of the bonds, so a formally empty shell has one too.", "What a shell has below the lowest energy that is counted, as in the 2s bands of N, O and F, is left out, so its count can be short.", "Energies are from the valence-band top, and states are counted down to −12 eV. A shell may have gaps between its marks, so its centre is a mean and needn't be a level. Weight in a distant band can pull a mark far out, and the centre too.", "The U lowers the filled states of the shell that it acts on and raises the empty ones, so these figures depend on its size.", "The shares of the highest filled and the lowest empty state are means over any states that are degenerate with them. Those within 0.3 eV can differ, since a flatter band nearby can outweigh that state.", "The rest of the states lies in shells that aren't named, such as most elements' outer s, or in no orbital, as between the atoms. Most metals' empty p shells aren't projected on, so their neighbours' counts and shares take in part of that weight.", "The d shell of Y is wide enough to take in part of the neighbours' states, so its weight in the filled states can be too high.", "The remaining notes are on the crystal's structure and ground state.", "The gap in r²SCAN+U may be too narrow, but a U on Mo or W can also open a gap in a crystal that is really a metal.", "r²SCAN+U can choose the wrong magnetic order, or give one to a crystal that really has none.", "A U can give moments to a compound with one d electron that really has none, as it does the metal SrVO₃, and VO₂, whose ions really pair."], "caution": "The crystal's structure or ground state is in some doubt; see the notes after the results.", "structure": {"cell": {"a": 7.443, "b": 10.436, "c": 7.407}, "sites": [["Y", "4a", 0.0246, 0, 0], ["Y", "8c", 0.2321, 0.2675, 0.7545], ["Mo", "4a", 0.5017, 0, 0], ["O", "4b", 0, 0.1307, 0.25], ["O", "4b", 0, 0.5727, 0.25], ["O", "4b", 0, 0.8631, 0.25], ["O", "8c", 0.1873, 0.375, 0.0353], ["O", "8c", 0.2027, 0.3783, 0.4737]], "relaxed_in": "r²SCAN+U (U = 2.7 eV on Mo)", "starting_structure": "a calculated one from the Alexandria database"}, "values": {"filled_shells": {"Y 4d": {"electrons_per_atom": 1.1, "centre_eV": -3.62, "lower_mark_eV": -5.4, "upper_mark_eV": -2.1}, "Mo 4d": {"electrons_per_atom": 3.4, "centre_eV": -4.79, "lower_mark_eV": -6.5, "upper_mark_eV": -0.7}, "O 2p": {"electrons_per_atom": 4.9, "centre_eV": -3.23, "lower_mark_eV": -5.4, "upper_mark_eV": -1.7}}, "shares_within_0.3_eV_of_the_valence_band_top_percent": {"Mo 4d": 47, "O 2p": 45, "Y 4d": 3, "the rest": 5}, "shares_within_0.3_eV_of_the_conduction_band_bottom_percent": {"Mo 4d": 71, "O 2p": 23, "Y 4d": 4, "the rest": 2}, "shares_of_the_highest_filled_state_percent": {"O 2p": 48, "Mo 4d": 44, "Y 4d": 2, "the rest": 5}, "shares_of_the_lowest_empty_state_percent": {"Mo 4d": 76, "O 2p": 16, "Y 4d": 7, "the rest": 1}, "other_spins_edge_below_the_valence_band_top_eV": 1.14, "other_spins_edge_above_the_conduction_band_bottom_eV": 0.53, "top_and_bottom_have_opposite_spins": false}, "ground_state": {"method": "r²SCAN+U", "program": "our DFT code", "energy_above_hull_meV_per_atom": 1, "magnetic_order": "ferromagnetic", "kind_of_order_is_decided_in_this_method": false}, "notes_on_the_results": {"notes": ["The remaining notes are on the crystal's structure and ground state.", "The magnetic order is undecided, since the lowest states are too close to rank with confidence.", "The gap depends on the order: in r²SCAN+U and on the same k-points, another state, with opposed spins and no net moment, has a gap that is 0.17 eV wider.", "The electrons with a U may settle in several states, and this is the lowest that a search found in this cell."]}, "run_times": {"this_property": ["Our DFT code, r²SCAN+U single point with density of states (22 atoms, 4×4×4 k-mesh, 648-point k-mesh for the density of states, spin-polarised): 1.9 min on 16 vCPUs (AMD EPYC)."]}}